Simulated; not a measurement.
{"series": "Hf0.75Zr0.25O2 with 2n La on cation sites and n anion vacancies, in a cell of 32 formula units, stress-free", "what_changes": "the number n", "about": "These values are gathered from the members' own records, and the series may have further members that aren't given here. A pair of members is compared in the methods that have both. The methods disagree on it if two put it in opposite orders, each by more than any stated margin, and it's otherwise too close to tell if one is within that margin. Signs are counted likewise. A percentage is null where the mean size is within the margin. Agreement between methods doesn't show that they're right.", "quantities": [{"quantity": "the monoclinic (P2₁/c) phase's energy over the polar phase's, in meV per formula unit", "methods_and_checks": ["DFT, from structures that the learned potential PET-MAD proposed. Each semilocal functional has its own relaxations, and any other method is a single point on those of r²SCAN+rVV10. The nearest checks against measurements follow, for r²SCAN+rVV10. The tetragonal phase's energy over the monoclinic's at 0 K, against the heats of that change in hot HfO2 and ZrO2: 28% too high on 2 values (mark 30%); the change is 98% off. This missed our marks. Whether the dopants with which one lab found a high remanent polarisation (Y, La, Sr, Ba, Nd, Sm and Er) favour polar over monoclinic HfO2, at 6.25%, more than those with a low one (Al, Ga, In, Mg, Co and Ni): 42 of 42 pairs go the right way. This met our marks. The order within either group wasn't tested. Which way HfO2's phases move with more Y, Sr, Ba, Mg or Ce, against experiment: 5 of 6 go the right way. This met our marks. The wrong one is Mg's."], "members": [{"member": "n = 0 (Hf24Zr8O64)", "r²SCAN+rVV10": -41.5, "r²SCAN": -58.7, "PBEsol": -58.6, "LDA": -46.8, "HSE06": -67.5}, {"member": "n = 1 (Hf23Zr7La2O63)", "r²SCAN+rVV10": -14.0, "r²SCAN": -28.9, "PBEsol": -30.0, "LDA": -18.3, "HSE06": -36.8}, {"member": "n = 2 (Hf21Zr7La4O62)", "r²SCAN": -18.4, "PBEsol": -17.7, "LDA": -3.6, "HSE06": -29.8}]}, {"quantity": "the tetragonal (P4₂/nmc) phase's energy over the polar phase's, in meV per formula unit", "methods_and_checks": ["DFT, from structures that the learned potential PET-MAD proposed. Each semilocal functional has its own relaxations, and any other method is a single point on those of r²SCAN+rVV10. The nearest checks against measurements follow, for r²SCAN+rVV10. The tetragonal phase's energy over the monoclinic's at 0 K, against the heats of that change in hot HfO2 and ZrO2: 28% too high on 2 values (mark 30%); the change is 98% off. This missed our marks. Whether the dopants with which one lab found a high remanent polarisation (Y, La, Sr, Ba, Nd, Sm and Er) favour polar over monoclinic HfO2, at 6.25%, more than those with a low one (Al, Ga, In, Mg, Co and Ni): 42 of 42 pairs go the right way. This met our marks. The order within either group wasn't tested. Which way HfO2's phases move with more Y, Sr, Ba, Mg or Ce, against experiment: 5 of 6 go the right way. This met our marks. The wrong one is Mg's."], "members": [{"member": "n = 0 (Hf24Zr8O64)", "r²SCAN+rVV10": 67.5, "r²SCAN": 69.4, "PBEsol": 62.8, "LDA": 53.7, "HSE06": 65.6}, {"member": "n = 1 (Hf23Zr7La2O63)", "note": "Its own record lists a doubt. The cell that is listed as tetragonal is so only on average. It has distorted with the cell's own period, and only 46% of the Hf and Zr that could have eight bonds keep them. An undistorted tetragonal phase would lie higher.", "r²SCAN+rVV10": 29.6, "r²SCAN": 30.2, "PBEsol": 25.7, "LDA": 20.1, "HSE06": 26.5}, {"member": "n = 2 (Hf21Zr7La4O62)", "note": "In r²SCAN+rVV10 the tetragonal cell is nearer to the cubic phase than to the tetragonal one. Its own record lists a doubt. The cell that is listed as tetragonal is so only on average. It has distorted with the cell's own period, and only 48% of the Hf and Zr that could have eight bonds keep them. An undistorted tetragonal phase would lie higher.", "r²SCAN": -16.8, "PBEsol": -22.4, "LDA": -34.0, "HSE06": -20.6}]}, {"quantity": "the polar phase's gap, in eV", "methods_and_checks": ["DFT, from structures that the learned potential PET-MAD proposed. Each semilocal functional has its own relaxations, and any other method is a single point on those of r²SCAN+rVV10. The gap counts a defect's level. The nearest checks against measurements follow. The HSE06 gap, against a film of Hf0.5Zr0.5O2: 6% too high on 1 value (mark 10%). This met our marks."], "members": [{"member": "n = 0 (Hf24Zr8O64)", "r²SCAN+rVV10": 4.68, "r²SCAN": 4.67, "PBEsol": 4.12, "LDA": 4.14, "HSE06": 5.82}, {"member": "n = 1 (Hf23Zr7La2O63)", "r²SCAN+rVV10": 4.0, "r²SCAN": 4.05, "PBEsol": 3.52, "LDA": 3.5, "HSE06": 5.07}, {"member": "n = 2 (Hf21Zr7La4O62)", "r²SCAN+rVV10": 4.41, "r²SCAN": 4.44, "PBEsol": 3.82, "LDA": 3.77, "HSE06": 5.54}], "agreement": {"margin": 0.03, "all methods": {"on_each_member's_sign": {"agree": 3, "disagree": 0}, "on_each_pair's_order": {"agree": 3, "disagree": 0}}, "r²SCAN against r²SCAN+rVV10": {"on_each_member's_sign": {"agree": 3, "disagree": 0}, "on_each_pair's_order": {"agree": 3, "disagree": 0}, "mean_difference": 0.0233, "mean_absolute_difference_as_percent_of_the_mean_size": 0.7, "mean_absolute_difference_in_changes_between_members_as_percent_of_their_mean_size": 8.8}, "PBEsol against r²SCAN+rVV10": {"on_each_member's_sign": {"agree": 3, "disagree": 0}, "on_each_pair's_order": {"agree": 3, "disagree": 0}, "mean_difference": -0.543, "mean_absolute_difference_as_percent_of_the_mean_size": 12.5, "mean_absolute_difference_in_changes_between_members_as_percent_of_their_mean_size": 16.2}, "LDA against r²SCAN+rVV10": {"on_each_member's_sign": {"agree": 3, "disagree": 0}, "on_each_pair's_order": {"agree": 3, "disagree": 0}, "mean_difference": -0.56, "mean_absolute_difference_as_percent_of_the_mean_size": 12.8, "mean_absolute_difference_in_changes_between_members_as_percent_of_their_mean_size": 20.6}, "HSE06 against r²SCAN+rVV10": {"on_each_member's_sign": {"agree": 3, "disagree": 0}, "on_each_pair's_order": {"agree": 3, "disagree": 0}, "mean_difference": 1.11, "mean_absolute_difference_as_percent_of_the_mean_size": 25.5, "mean_absolute_difference_in_changes_between_members_as_percent_of_their_mean_size": 10.3}}}, {"quantity": "the barrier to uniform reversal by the tetragonal structure, in meV per formula unit", "methods_and_checks": ["DFT, from structures that the learned potential PET-MAD proposed. Each semilocal functional has its own relaxations, and any other method is a single point on those of r²SCAN+rVV10. A barrier is its top over the starting state, so it leaves out the larger climb from any lower structure on the way. Barriers have no measured values. The nearest checks against measurements follow, for r²SCAN+rVV10. The steepest slope of a uniform reversal's energy against its polarisation, on the route where it's least, against the coercive fields along c of (111) HfO2 films with Ce, Y or Zr: 7.7 times as large on 5 values (mark 50%). This missed our marks. Films switch by nuclei and moving walls."], "members": [{"member": "n = 0 (Hf24Zr8O64)", "r²SCAN+rVV10": 73.4, "r²SCAN": 72.5, "PBEsol": 69.1, "LDA": 67.3, "HSE06": 69.7}, {"member": "n = 1 (Hf23Zr7La2O63)", "r²SCAN+rVV10": 57.8, "r²SCAN": 57.4, "PBEsol": 50.1, "LDA": 52.1, "HSE06": 51.5}, {"member": "n = 2 (Hf21Zr7La4O62)", "note": "No value, as the reversed state relaxed to a structure nearer to the tetragonal phase."}], "agreement": {"margin": 2.0, "all methods": {"on_each_member's_sign": {"agree": 2, "disagree": 0}, "on_each_pair's_order": {"agree": 1, "disagree": 0}}, "r²SCAN against r²SCAN+rVV10": {"on_each_member's_sign": {"agree": 2, "disagree": 0}, "on_each_pair's_order": {"agree": 1, "disagree": 0}, "mean_difference": -0.65, "mean_absolute_difference_as_percent_of_the_mean_size": 1.0, "mean_absolute_difference_in_changes_between_members_as_percent_of_their_mean_size": 3.2}, "PBEsol against r²SCAN+rVV10": {"on_each_member's_sign": {"agree": 2, "disagree": 0}, "on_each_pair's_order": {"agree": 1, "disagree": 0}, "mean_difference": -6.0, "mean_absolute_difference_as_percent_of_the_mean_size": 9.1, "mean_absolute_difference_in_changes_between_members_as_percent_of_their_mean_size": 21.8}, "LDA against r²SCAN+rVV10": {"on_each_member's_sign": {"agree": 2, "disagree": 0}, "on_each_pair's_order": {"agree": 1, "disagree": 0}, "mean_difference": -5.9, "mean_absolute_difference_as_percent_of_the_mean_size": 9.0}, "HSE06 against r²SCAN+rVV10": {"on_each_member's_sign": {"agree": 2, "disagree": 0}, "on_each_pair's_order": {"agree": 1, "disagree": 0}, "mean_difference": -5.0, "mean_absolute_difference_as_percent_of_the_mean_size": 7.6, "mean_absolute_difference_in_changes_between_members_as_percent_of_their_mean_size": 16.7}}}, {"quantity": "the barrier to uniform reversal across the cation planes, in meV per formula unit", "methods_and_checks": ["DFT, from structures that the learned potential PET-MAD proposed. Each semilocal functional has its own relaxations, and any other method is a single point on those of r²SCAN+rVV10. A barrier is its top over the starting state, so it leaves out the larger climb from any lower structure on the way. Barriers have no measured values. The nearest checks against measurements follow, for r²SCAN+rVV10. The steepest slope of a uniform reversal's energy against its polarisation, on the route where it's least, against the coercive fields along c of (111) HfO2 films with Ce, Y or Zr: 7.7 times as large on 5 values (mark 50%). This missed our marks. Films switch by nuclei and moving walls."], "members": [{"member": "n = 0 (Hf24Zr8O64)", "r²SCAN+rVV10": 157.8, "r²SCAN": 171.6, "PBEsol": 161.3, "LDA": 157.1, "HSE06": 190.7}, {"member": "n = 1 (Hf23Zr7La2O63)", "r²SCAN+rVV10": 144.7, "r²SCAN": 155.5, "PBEsol": 145.5, "LDA": 143.1, "HSE06": 172.3}, {"member": "n = 2 (Hf21Zr7La4O62)", "note": "Its own record lists a doubt. On the route across the cation planes, in r²SCAN+rVV10, r²SCAN, PBEsol and LDA, an atom ends on another site than its own, as when it fills a vacancy. That hop is part of the route's energies and of the charge that it moves.", "r²SCAN+rVV10": 162.7, "r²SCAN": 167.0, "PBEsol": 159.8, "LDA": 164.9, "HSE06": 180.6}], "agreement": {"margin": 2.0, "all methods": {"on_each_member's_sign": {"agree": 3, "disagree": 0}, "on_each_pair's_order": {"agree": 2, "disagree": 1}}, "r²SCAN against r²SCAN+rVV10": {"on_each_member's_sign": {"agree": 3, "disagree": 0}, "on_each_pair's_order": {"agree": 2, "disagree": 1}, "mean_difference": 9.63, "mean_absolute_difference_as_percent_of_the_mean_size": 6.2, "mean_absolute_difference_in_changes_between_members_as_percent_of_their_mean_size": 52.8}, "PBEsol against r²SCAN+rVV10": {"on_each_member's_sign": {"agree": 3, "disagree": 0}, "on_each_pair's_order": {"agree": 2, "disagree": 0, "too_close_to_tell": 1}, "mean_difference": 0.467, "mean_absolute_difference_as_percent_of_the_mean_size": 1.5, "mean_absolute_difference_in_changes_between_members_as_percent_of_their_mean_size": 35.6}, "LDA against r²SCAN+rVV10": {"on_each_member's_sign": {"agree": 3, "disagree": 0}, "on_each_pair's_order": {"agree": 3, "disagree": 0}, "mean_difference": -0.0333, "mean_absolute_difference_as_percent_of_the_mean_size": 1.0, "mean_absolute_difference_in_changes_between_members_as_percent_of_their_mean_size": 21.1}, "HSE06 against r²SCAN+rVV10": {"on_each_member's_sign": {"agree": 3, "disagree": 0}, "on_each_pair's_order": {"agree": 2, "disagree": 1}, "mean_difference": 26.1, "mean_absolute_difference_as_percent_of_the_mean_size": 16.9, "mean_absolute_difference_in_changes_between_members_as_percent_of_their_mean_size": 83.3}}}, {"quantity": "the barrier on the lowest free path found, in meV per formula unit", "methods_and_checks": ["DFT, from structures that the learned potential PET-MAD proposed. Each semilocal functional has its own relaxations, and any other method is a single point on those of r²SCAN+rVV10. A barrier is its top over the starting state, so it leaves out the larger climb from any lower structure on the way. On a free path the rows of atoms needn't reverse in step, so its barrier depends on the cell's size. The main method is r²SCAN+rVV10. The other methods have only the saddle that is highest in the main one. Barriers have no measured values. The nearest checks against measurements follow, for r²SCAN+rVV10. The steepest slope of a uniform reversal's energy against its polarisation, on the route where it's least, against the coercive fields along c of (111) HfO2 films with Ce, Y or Zr: 7.7 times as large on 5 values (mark 50%). This missed our marks. Films switch by nuclei and moving walls."], "members": [{"member": "n = 0 (Hf24Zr8O64)", "r²SCAN+rVV10": 58.7, "r²SCAN": 63.3, "PBEsol": 58.1, "LDA": 57.7}, {"member": "n = 1 (Hf23Zr7La2O63)", "r²SCAN+rVV10": 41.2, "r²SCAN": 46.7, "PBEsol": 42.8, "LDA": 40.8, "HSE06": 54.2}, {"member": "n = 2 (Hf21Zr7La4O62)", "note": "Not every route had a reversed state to search towards. The free path began as the route across the cation planes. Its own record lists a doubt. In r²SCAN no saddle was found near the free path's top, so it has no value there. On the route across the cation planes, in r²SCAN+rVV10, r²SCAN, PBEsol and LDA, an atom ends on another site than its own, as when it fills a vacancy. That hop is part of the route's energies and of the charge that it moves.", "r²SCAN+rVV10": 79.9, "PBEsol": 77.8, "LDA": 81.0, "HSE06": 88.1}]}, {"quantity": "the polarisation that reverses by the tetragonal structure, in μC/cm²", "methods_and_checks": ["DFT, from structures that the learned potential PET-MAD proposed. Each semilocal functional has its own relaxations, and any other method is a single point on those of r²SCAN+rVV10. The nearest checks against measurements follow, for r²SCAN+rVV10. The polarisation by the tetragonal route, against spontaneous ones inferred from Y-doped HfO2 films: 12% off on 3 values (mark 20%). This met our marks. That polarisation, against √3 times the remanent one of (111) HfO2 films with Ce, Y or Zr: 2.1 times as large on 5 values (mark 20%); the changes are 46% off; 2 of 2 go the right way. This missed our marks. A remanent value counts only the part of a film that is polar and switches."], "members": [{"member": "n = 0 (Hf24Zr8O64)", "r²SCAN+rVV10": 53.8, "r²SCAN": 52.1, "PBEsol": 54.4, "LDA": 56.7}, {"member": "n = 1 (Hf23Zr7La2O63)", "r²SCAN+rVV10": 47.5, "r²SCAN": 45.9, "PBEsol": 47.9, "LDA": 49.7}, {"member": "n = 2 (Hf21Zr7La4O62)", "note": "No value, as the reversed state relaxed to a structure nearer to the tetragonal phase."}], "agreement": {"margin": 0.3, "all methods": {"on_each_member's_sign": {"agree": 2, "disagree": 0}, "on_each_pair's_order": {"agree": 1, "disagree": 0}}, "r²SCAN against r²SCAN+rVV10": {"on_each_member's_sign": {"agree": 2, "disagree": 0}, "on_each_pair's_order": {"agree": 1, "disagree": 0}, "mean_difference": -1.65, "mean_absolute_difference_as_percent_of_the_mean_size": 3.3, "mean_absolute_difference_in_changes_between_members_as_percent_of_their_mean_size": 1.6}, "PBEsol against r²SCAN+rVV10": {"on_each_member's_sign": {"agree": 2, "disagree": 0}, "on_each_pair's_order": {"agree": 1, "disagree": 0}, "mean_difference": 0.5, "mean_absolute_difference_as_percent_of_the_mean_size": 1.0, "mean_absolute_difference_in_changes_between_members_as_percent_of_their_mean_size": 3.2}, "LDA against r²SCAN+rVV10": {"on_each_member's_sign": {"agree": 2, "disagree": 0}, "on_each_pair's_order": {"agree": 1, "disagree": 0}, "mean_difference": 2.55, "mean_absolute_difference_as_percent_of_the_mean_size": 5.0, "mean_absolute_difference_in_changes_between_members_as_percent_of_their_mean_size": 11.1}}}, {"quantity": "the polarisation that reverses across the cation planes, in μC/cm²", "methods_and_checks": ["DFT, from structures that the learned potential PET-MAD proposed. Each semilocal functional has its own relaxations, and any other method is a single point on those of r²SCAN+rVV10. The nearest checks against measurements follow, for r²SCAN+rVV10. The polarisation by the tetragonal route, against spontaneous ones inferred from Y-doped HfO2 films: 12% off on 3 values (mark 20%). This met our marks. That polarisation, against √3 times the remanent one of (111) HfO2 films with Ce, Y or Zr: 2.1 times as large on 5 values (mark 20%); the changes are 46% off; 2 of 2 go the right way. This missed our marks. A remanent value counts only the part of a film that is polar and switches."], "members": [{"member": "n = 0 (Hf24Zr8O64)", "r²SCAN+rVV10": 67.8, "r²SCAN": 68.9, "PBEsol": 67.3, "LDA": 67.1}, {"member": "n = 1 (Hf23Zr7La2O63)", "r²SCAN+rVV10": 65.9, "r²SCAN": 67.1, "PBEsol": 66.0, "LDA": 65.7}, {"member": "n = 2 (Hf21Zr7La4O62)", "note": "Its own record lists a doubt. On the route across the cation planes, in r²SCAN+rVV10, r²SCAN, PBEsol and LDA, an atom ends on another site than its own, as when it fills a vacancy. That hop is part of the route's energies and of the charge that it moves.", "r²SCAN+rVV10": 68.3, "r²SCAN": 69.2, "PBEsol": 69.6, "LDA": 70.1}], "agreement": {"margin": 0.3, "all methods": {"on_each_member's_sign": {"agree": 3, "disagree": 0}, "on_each_pair's_order": {"agree": 2, "disagree": 0, "too_close_to_tell": 1}}, "r²SCAN against r²SCAN+rVV10": {"on_each_member's_sign": {"agree": 3, "disagree": 0}, "on_each_pair's_order": {"agree": 2, "disagree": 0, "too_close_to_tell": 1}, "mean_difference": 1.07, "mean_absolute_difference_as_percent_of_the_mean_size": 1.6, "mean_absolute_difference_in_changes_between_members_as_percent_of_their_mean_size": 12.5}, "PBEsol against r²SCAN+rVV10": {"on_each_member's_sign": {"agree": 3, "disagree": 0}, "on_each_pair's_order": {"agree": 3, "disagree": 0}, "mean_difference": 0.3, "mean_absolute_difference_as_percent_of_the_mean_size": 0.9, "mean_absolute_difference_in_changes_between_members_as_percent_of_their_mean_size": 75.0}, "LDA against r²SCAN+rVV10": {"on_each_member's_sign": {"agree": 3, "disagree": 0}, "on_each_pair's_order": {"agree": 3, "disagree": 0}, "mean_difference": 0.3, "mean_absolute_difference_as_percent_of_the_mean_size": 1.3, "mean_absolute_difference_in_changes_between_members_as_percent_of_their_mean_size": 104.2}}}]}